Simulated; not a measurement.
{"formula": "TiV7O12", "space_group": "P1", "property": "surface energy and work function", "of": {"face": "(1 0 0)", "terminations": ["O, with 2 O at 0.14 Å and 4 V at 0.93 Å beneath it as cut", "O, with 2 O at 0.15 Å and TiV3 at 0.92 Å beneath it as cut"]}, "method": {"name": "r²SCAN on a slab", "program": "dft", "known_error": "In our r²SCAN tests on four faces of Fe and Ni, work functions were 0.25 to 1.0 eV too low, and Fe's mean surface energy matched measurement; other magnets' are untested."}, "notes": ["The slab was started in the crystal's magnetic order, and no other was tried at the face.", "The surface stress is rough: in our test on one face of a metal, it went from 0.8 to 1.9 N/m with the mesh and the thickness.", "The moments are sizes, for each element's outermost atoms, however deep those lie. Each is within a sphere whose radius is about 0.4 of its atom's shortest bond, so a change in that bond at the face changes the value by that alone.", "The cut breaks 17.3 V–O (1.99 to 2.09 Å) and 2.5 Ti–O (2.07 Å) bonds per nm², for the two new faces together.", "The slab's two sides differ, so its energy and stress are their means, and any pair of numbers is in the order of the terminations.", "In r²SCAN+U (U = 1.4 eV on Ti and 1 eV on V) the crystal has a gap of 0.50 eV. Here it's relaxed and cut without the U, which our slabs keep only for closed shells, or for magnets with a clear gap. The slab's d or f electrons may still have settled in other orbitals than the crystal's, which isn't checked directly.", "The slab's atoms weren't shaken in DFT, so any distortion that orders the orbitals at the face may have been missed. In our tests with a U on six faces whose ions have a choice of orbitals, shaking lowered two surface energies, by 12 and 23%.", "The slab is bare and stoichiometric. A learned potential (PET-OMat) chose its cut and starting positions, from which r²SCAN relaxed it, with its middle held. A reconstruction may have been missed, and no other thickness was tried.", "The remaining notes are on the crystal's structure and ground state.", "r²SCAN can choose the wrong magnetic order, or give one to a crystal that really has none."], "caution": "The crystal's structure or ground state is in some doubt; see the notes after the results.", "values": {"mean_surface_energy_J_per_m2": 1.55, "work_function_eV": [4.22, 4.13], "mean_tensile_surface_stress_averaged_over_directions_N_per_m": 0.3, "outer_atoms_move_out_from_slab_middle_A": [{"O": -0.08}, {"O": -0.04}], "moment_within_spheres_of_topmost_atoms_μB": [{"V": {"least": 1.13, "greatest": 1.64}}, {"V": {"least": 1.28, "greatest": 1.66}}], "their_moment_within_spheres_in_the_crystal_μB": [{"V": 1.5}, {"V": 1.5}]}, "structure": {"cell": {"a": 4.962, "b": 5.496, "c": 7.413, "alpha": 97.65, "beta": 90.24, "gamma": 90}, "sites": [["Ti", "1a", -0.0033, 0.0019, -0.0048], ["V", "1a", -0.005, 0.4035, 0.3008], ["V", "1a", 0.4936, 0.5201, 0.4914], ["V", "1a", 0.4944, 0.8976, 0.7941], ["V", "1a", 0.4971, 0.5086, 0.9915], ["V", "1a", 0.502, 0.9005, 0.3031], ["V", "1a", 0.9914, 0.0203, 0.4903], ["V", "1a", 0.9952, 0.3942, 0.7959], ["O", "1a", 0.1505, 0.3634, 0.5518], ["O", "1a", 0.1503, 0.052, 0.2345], ["O", "1a", 0.1799, 0.7054, 0.8986], ["O", "1a", 0.3093, 0.1965, 0.8973], ["O", "1a", 0.336, 0.8631, 0.5517], ["O", "1a", 0.3394, 0.5547, 0.2356], ["O", "1a", 0.6472, 0.5515, 0.7397], ["O", "1a", 0.6608, 0.8622, 0.0465], ["O", "1a", 0.6773, 0.2136, 0.3949], ["O", "1a", 0.8125, 0.7097, 0.3944], ["O", "1a", 0.8449, 0.0486, 0.7411], ["O", "1a", 0.8423, 0.3547, 0.0449]], "relaxed_in": "r²SCAN", "starting_structure": "a guess, made by putting other elements into another crystal's structure, and relaxing or resizing it with learned potentials", "slab": {"atoms": 120, "thickness_A": 14.9, "surface_cell": {"a": 5.5, "b": 14.83, "gamma": 97.6}}}, "ground_state": {"method": "r²SCAN", "program": "dft", "energy_above_hull_meV_per_atom": 0, "magnetic_order": "antiferromagnetic"}, "notes_on_the_results": {"notes": ["The remaining notes are on the crystal's structure and ground state.", "Without a U, the gap in r²SCAN of a compound with moments on an open d shell can be several times too narrow."]}, "run_times": {"this_property": ["The learned potential PET-OMat, first guess at the structure, which DFT may not use (40 atoms): 12 s on 4 vCPUs (AMD EPYC).", "The learned potential PET-OMat, screening and relaxations of candidate slabs, 6 runs: from 12 s (at most 96 atoms) to 9.2 min (at most 160 atoms, 9 faces) on 16 vCPUs, summing to 19 min.", "r²SCAN relaxation in a fixed cell, 6 runs (spin-polarised, cell with vacuum): from 6.5 min (80 atoms, 28 k-points, 7 steps) to 17 min (120 atoms, 21 k-points, 8 steps) on 16 vCPUs (AMD EPYC), summing to 64 min.", "r²SCAN single point, 9 runs (spin-polarised): from 4.3 min (40 atoms, 588 k-points) to 19 min (120 atoms, 40 k-points, cell with vacuum) on 16 vCPUs (AMD EPYC), summing to 73 min.", "r²SCAN single point with band energies, 2 runs (80 atoms, 49 k-points, bands at 20 k-points, spin-polarised, cell with vacuum): 11 to 14 min each on 16 vCPUs (AMD EPYC).", "Together these used 48 vCPU-hours.", "These runs were for 6 cuts of its faces together."]}}